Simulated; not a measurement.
{"material": "PtTeS on PtTeSe", "family": "stacked monolayers of transition-metal dichalcogenides", "design": {"first": "PtTeSe", "second": "PtTeS"}, "what": "The band offsets of one monolayer on another. The barrier for an electron is the second sheet's conduction edge less the first's, and for a hole the first's valence edge less the second's. Where a sheet's two faces are of different elements, the one named last faces the other sheet. A polar sheet's free structure may be given either way up. No sheet's stability was tested. Structures are Cartesian, in Å.", "method": "Each free sheet is relaxed in r²SCAN+rVV10 within its structure type, after a rough relaxation in PBEsol. Its band edges against the vacuum are HSE06's, with r²SCAN's shift by spin–orbit coupling. A slightly strained common cell, relaxed in r²SCAN+rVV10, adds the dipole that joining makes. It stands for a twisted or incommensurate stack, on which the spacing and binding depend. The sheets' mixing of states and screening of each other are left out, as are excitons, and an alloy is one ordered cell. All is in VASP, without spin polarisation.", "check_against_measurements": {"summary": "Five measured barriers for electrons, all between dichalcogenides of Mo, W or Pt, were missed by 0.07 eV on average, and the difference between two that share a sheet by 0.13 eV, against 0.29 for predicting no change. Three are differences of excitons' energies that neglect their binding, so are probably too small (Baranowski 2017, Catanzaro 2023, Zhao 2024), one is converted from a valence offset (Li 2021, with Goryca 2019's gaps), and the only one from tunnelling spectra was missed by 0.26 eV (Zhang 2025). No polar sheet, no sheet of Zr, Hf or Pd, and no gap or binding energy was checked.", "properties": {"barrier for electrons": {"bar": "missed, with only five measured junctions and four independent changes, where it asks for six of each (their error in a change was 0.13 eV, against 0.29 for predicting none)", "least_change_taken_as_resolved": "0.3 eV"}}, "failed": {"barrier for holes": "an error in a change of 1.12 eV, against a bar of 0.35 and 1.07 for predicting no change, mostly through three doubtful measurements among nine"}}, "first": {"name": "PtTeSe", "formula": "PtTeSe", "structure_type": "octahedra, like CdI₂", "edges_against_the_facing_vacuum_eV": {"r2SCAN": {"valence": -5.848, "conduction": -4.722}, "HSE06": {"valence": -5.997, "conduction": -4.565}, "HSE06_with_spin_orbit_shift": {"valence": -5.727, "conduction": -4.596}}, "edges_in_this_cell's_zone": ["Γ", "0.82 Å⁻¹ from Γ"], "gap_eV": 1.131, "least_direct_gap_eV": 1.656, "vacuum_rise_from_far_to_facing_side_eV": 0.883, "before_relaxing": {"symbols": ["Se", "Pt", "Te"], "cell": [[3.6608, 0.0, 0.0], [-1.8304, 3.170346, 0.0], [0.0, 0.0, 17.188142]], "positions": [[-0.0, 2.113564, 7.0], [0.0, 0.0, 8.444454], [1.8304, 1.056782, 10.188142]]}, "relaxed": {"symbols": ["Se", "Pt", "Te"], "cell": [[3.832608, 0.0, 0.0], [-1.916304, 3.319136, 0.0], [0.0, 0.0, 16.727501]], "positions": [[-0.0, 2.212757, 7.0], [-0.0, 0.0, 8.309944], [1.916304, 1.106379, 9.727501]]}}, "second": {"name": "PtTeS", "formula": "PtTeS", "structure_type": "octahedra, like CdI₂", "edges_against_the_facing_vacuum_eV": {"r2SCAN": {"valence": -6.576, "conduction": -5.498}, "HSE06": {"valence": -6.78, "conduction": -5.339}, "HSE06_with_spin_orbit_shift": {"valence": -6.597, "conduction": -5.367}}, "edges_in_this_cell's_zone": ["Γ", "K"], "gap_eV": 1.23, "least_direct_gap_eV": 1.786, "vacuum_rise_from_far_to_facing_side_eV": 1.621, "before_relaxing": {"symbols": ["S", "Pt", "Te"], "cell": [[3.4463, 0.0, 0.0], [-1.72315, 2.984583, 0.0], [0.0, 0.0, 17.243592]], "positions": [[-0.0, 1.989722, 7.0], [0.0, 0.0, 8.359818], [1.72315, 0.994861, 10.243592]]}, "relaxed": {"symbols": ["S", "Pt", "Te"], "cell": [[3.755893, 0.0, 0.0], [-1.877947, 3.252699, 0.0], [0.0, 0.0, 16.6527]], "positions": [[-0.0, 2.168466, 7.0], [-0.0, 0.0, 8.208981], [1.877947, 1.084233, 9.6527]]}}, "alignment": "type II, with electrons in PtTeS and holes in PtTeSe, 0.56 eV apart", "barriers_from_first_into_second_eV": {"electron": -0.571, "hole": 0.669}, "stack": {"principal_strains": [[-0.01, -0.01], [0.0103, 0.0103]], "spacing_A": 3.196, "rigid_binding_meV_per_A2": 15.65, "rise_of_second_sheet_by_the_dipole_eV": 0.201, "before_relaxing": {"symbols": ["Se", "Pt", "Te", "Se", "Pt", "Te", "Se", "Pt", "Te", "Se", "Pt", "Te", "Se", "Pt", "Te", "Se", "Pt", "Te", "Se", "Pt", "Te", "S", "Pt", "Te", "S", "Pt", "Te", "S", "Pt", "Te", "S", "Pt", "Te", "S", "Pt", "Te", "S", "Pt", "Te", "S", "Pt", "Te"], "cell": [[10.039156, 0.0, 0.0], [5.019578, 8.694165, 0.0], [0.0, 0.0, 22.719201]], "positions": [[10.039156, 5.79611, 9.727501], [8.604991, 7.452141, 8.417557], [7.887909, 5.382102, 7.0], [3.585413, 4.554087, 9.727501], [12.190404, 6.210118, 8.417557], [11.473321, 4.140078, 7.0], [7.170826, 3.312063, 9.727501], [5.736661, 4.968094, 8.417557], [5.019578, 2.898055, 7.0], [10.756238, 2.07004, 9.727501], [9.322074, 3.726071, 8.417557], [8.604991, 1.656031, 7.0], [4.302495, 0.828016, 9.727501], [2.86833, 2.484047, 8.417557], [2.151248, 0.414008, 7.0], [12.907486, 8.280157, 9.727501], [6.453743, 1.242024, 8.417557], [10.756239, 7.866149, 7.0], [6.453743, 7.038134, 9.727501], [0.0, 0.0, 8.417557], [4.302496, 6.624125, 7.0], [10.349156, 5.96611, 13.066501], [11.783321, 7.622141, 14.275482], [9.632073, 8.03615, 15.719201], [9.632073, 2.240039, 13.066501], [11.066239, 3.896071, 14.275482], [8.91499, 4.310079, 15.719201], [6.763743, 4.724087, 13.066501], [8.197908, 6.380118, 14.275482], [6.04666, 6.794126, 15.719201], [6.04666, 0.998016, 13.066501], [7.480826, 2.654047, 14.275482], [5.329578, 3.068055, 15.719201], [3.17833, 3.482063, 13.066501], [4.612495, 5.138094, 14.275482], [12.500403, 5.552103, 15.719201], [7.480826, 8.450157, 13.066501], [3.895413, 1.412024, 14.275482], [1.744165, 1.826032, 15.719201], [13.934569, 7.208134, 13.066501], [0.31, 0.17, 14.275482], [8.197908, 0.584008, 15.719201]]}, "relaxed": {"symbols": ["Se", "Pt", "Te", "Se", "Pt", "Te", "Se", "Pt", "Te", "Se", "Pt", "Te", "Se", "Pt", "Te", "Se", "Pt", "Te", "Se", "Pt", "Te", "S", "Pt", "Te", "S", "Pt", "Te", "S", "Pt", "Te", "S", "Pt", "Te", "S", "Pt", "Te", "S", "Pt", "Te", "S", "Pt", "Te"], "cell": [[10.039156, 0.0, 0.0], [5.019578, 8.694165, 0.0], [0.0, 0.0, 22.590601]], "positions": [[10.032687, 5.792632, 9.758547], [8.602075, 7.454279, 8.449404], [7.889135, 5.382268, 7.00613], [3.589729, 4.560996, 9.773343], [12.192136, 6.211648, 8.44805], [11.474016, 4.140411, 7.006848], [7.169764, 3.303214, 9.77809], [5.737858, 4.968679, 8.449816], [5.021061, 2.899566, 7.0], [10.768696, 2.069833, 9.774721], [9.321097, 3.723105, 8.446833], [8.604546, 1.650917, 7.004689], [4.30233, 0.830085, 9.780901], [2.869902, 2.483871, 8.448471], [2.148064, 0.416082, 7.007139], [12.900743, 8.288853, 9.780018], [6.452972, 1.241768, 8.447699], [10.753683, 7.866167, 7.004186], [6.450882, 7.032609, 9.784516], [-1e-05, -0.001386, 8.4538], [4.30512, 6.624399, 7.008183], [10.355894, 5.97163, 12.99101], [11.785194, 7.625233, 14.165285], [9.633815, 8.034322, 15.586196], [9.617537, 2.240841, 12.974543], [11.066788, 3.894571, 14.165909], [8.913573, 4.310985, 15.583736], [6.761255, 4.729869, 12.969509], [8.195451, 6.381404, 14.163466], [6.043985, 6.794998, 15.580509], [6.050045, 1.000113, 12.965917], [7.479152, 2.654062, 14.165208], [5.326873, 3.06794, 15.590601], [3.177965, 3.469681, 12.97478], [4.612041, 5.138062, 14.163397], [12.499827, 5.552969, 15.582822], [7.48364, 8.455794, 12.963677], [3.896808, 1.410654, 14.164123], [1.745693, 1.822329, 15.5832], [13.939491, 7.200303, 12.964985], [0.311172, 0.170012, 14.159612], [8.201994, 0.587535, 15.585214]]}}, "run_times": ["r²SCAN+rVV10 relaxation of a free sheet in VASP, on 8×8 k-points, 2 runs (3 atoms): 278 to 341 s each on 16 vCPUs (AMD EPYC, Intel Xeon).", "r²SCAN and HSE06 bands of a free sheet in VASP, on 12×12 k-points, 2 runs (3 atoms): 87 to 122 s each on 16 vCPUs (AMD EPYC, Intel Xeon).", "r²SCAN bands of a free sheet with spin–orbit coupling in VASP, on 24×24 k-points, 2 runs (3 atoms): 206 to 518 s each on 16 vCPUs (AMD EPYC, Intel Xeon).", "r²SCAN+rVV10 search for the stack's spacing in VASP, on 2×2 k-points (42 atoms): 845 s on 16 vCPUs (AMD EPYC).", "r²SCAN+rVV10 relaxation of the stack in VASP, on 2×2 k-points (42 atoms): 672 s on 16 vCPUs (AMD EPYC).", "r²SCAN+rVV10 energy and dipole of the stack in VASP, on 2×2 k-points (42 atoms): 314 s on 16 vCPUs (AMD EPYC).", "r²SCAN+rVV10 energy and dipole of the stack's lower sheet in VASP, on 2×2 k-points (21 atoms): 151 s on 16 vCPUs (AMD EPYC).", "r²SCAN+rVV10 energy and dipole of the stack's upper sheet in VASP, on 2×2 k-points (21 atoms): 115 s on 16 vCPUs (AMD EPYC)."]}